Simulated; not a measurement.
{"formula": "PbO", "space_group": "Pmn2_1", "property": "dielectric response", "method": {"name": "r²SCAN perturbation theory for the field, and r²SCAN+rVV10 finite displacements for the vibrations, at 0 K", "program": "dft", "known_error": "In our tests of r²SCAN on salts of Pb or Bi, without spin–orbit coupling, the static permittivity was typically 17% from the measured one and up to 68% (12 crystals), and no electronic permittivity under 10 was compared with a measurement."}, "notes": ["r²SCAN can greatly overstate the polar distortion of a salt of Pb or Bi, and the frequencies and the static permittivity may then be well off.", "The indices and the reflectance, at normal incidence, hold well below the gap and above the vibrations, and the polarisability is by Clausius and Mossotti's relation. A single permittivity is a mean over directions, and the single index and the reflectance follow from the mean electronic permittivity. The principal indices are listed lowest first, and the birefringence is their spread.", "Tensors have x along a and y in the plane of a and b, and a Born tensor is that of the atom at its site's listed position, with a row for each direction of the field.", "The listed frequencies are harmonic, at Γ and transverse, with each degenerate set given once. Stability away from Γ wasn't calculated.", "The static permittivity is for a cell that keeps its shape, so it leaves out any part from a piezoelectric strain.", "The remaining notes are on the crystal's structure and ground state.", "The gap in r²SCAN+rVV10 is typically 20 to 30% too narrow, by our tests.", "With spin–orbit coupling a gap in r²SCAN+rVV10 is usually too narrow, so it needn't be nearer the real one than the gap without."], "caution": "The crystal's structure or ground state is in some doubt; see the notes after the results.", "values": {"static_permittivity": 33.9, "electronic_permittivity": 6.63, "ionic_permittivity": 27.2, "refractive_index": 2.57, "principal_refractive_indices": [2.437, 2.607, 2.672], "birefringence": 0.235, "reflectance_below_the_gap": 0.194, "electronic_polarisability_Å3_per_formula_unit": 5.85, "static_permittivity_tensor": [[49.3, 0, 0], [0, 8.8, 0], [0, 0, 43.5]], "electronic_permittivity_tensor": [[7.14, 0, 0], [0, 5.94, 0], [0, 0, 6.79]], "born_charges_e": [{"site": "Pb", "mean": 3.02, "tensor": [[3.45, 0, 0], [0, 2.47, 0.13], [0, -0.27, 3.14]]}, {"site": "O", "mean": -3.02, "tensor": [[-3.45, 0, 0], [0, -2.47, 0.4], [0, 0.57, -3.14]]}], "infrared_active_frequencies_cm-1": [66, 123, 158, 173, 295, 418, 441], "permittivity_that_each_adds": [0.0, 6.6, 14.0, 5.44, 0.01, 0.2, 0.94], "other_optical_frequencies_cm-1": [58, 302], "highest_polar_longitudinal_frequency_cm-1": 535}, "measured": ["Measured on PbO (phase not stated): refractive index 2.61 (average).", "Measured on PbO (litharge, P4/nmm): refractive index 2.61.", "Measured on PbO (phase not stated): refractive index 2.6 (at 589 nm).", "Measured on PbO (phase not stated): size of the birefringence 0.13.", "Measured on PbO (massicot, Pbcm): size of the birefringence 0.2 (at 671 nm, greatest minus least index, Li light).", "Measured on PbO (tetragonal, P4/nmm): static permittivity 25.9 (298 K).", "Measured on PbO (phase not stated): static permittivity 26.", "Measured on PbO (phase not stated): static permittivity 25.9 (298 K, at 100 MHz)."], "structure": {"cell": {"a": 3.489, "b": 6.042, "c": 3.567}, "sites": [["Pb", "2a", 0, 0.2292, 0], ["O", "2a", 0, 0.8657, 0.0882]], "relaxed_in": "r²SCAN+rVV10", "starting_structure": "a calculated one from the Alexandria database"}, "ground_state": {"method": "r²SCAN+rVV10", "program": "dft", "energy_above_hull_meV_per_atom": 35, "magnetic_order": "none"}, "notes_on_the_results": {"notes": ["Light that passes straight through the layers has indices of 2.607 and 2.672, which differ by 0.066.", "For a field straight across the layers the static permittivity is 8.80. Of the 27.2 that the ions add to the mean permittivity, 14.0 comes from the vibration at 158 cm⁻¹ (kinetic energy 93% O), 6.60 from that at 123 cm⁻¹ (64% Pb and 36% O) and 5.44 from that at 173 cm⁻¹ (58% O and 42% Pb). The polar vibrations' mean frequency, weighted by what each adds and taken over inverse squares, is 151 cm⁻¹.", "The lowest optical vibration's kinetic energy is 100% Pb, and the highest one's 93% O.", "The remaining notes are on the crystal's structure and ground state.", "The crystal lies 35 meV per atom above another structure of this formula, a measured one (COD 9012701) in space group P4/nmm."]}, "run_times": {"this_property": ["r²SCAN+rVV10 finite-difference Γ-point phonons with their ground state (4 atoms, 192 k-points): 12 s on 16 vCPUs (AMD EPYC).", "r²SCAN DFPT permittivity and Born charges with their ground state (4 atoms, 192 k-points, further k-points of its own for the field's response): 38 s on 4 vCPUs (Intel Xeon).", "Together these used 5.7 vCPU-minutes."]}}